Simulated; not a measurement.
{"formula": "Cs2BaSrBr6", "space_group": "P2_1/c", "property": "refractive index and optical absorption", "method": {"name": "r²SCAN+rVV10 by independent particles, moved to HSE06's gap, without excitons, local fields, phonons or spin–orbit coupling", "program": "dft", "known_error": "In our tests on 54 crystals with direct gaps over 1.2 eV, it missed the refractive index measured below the gap by 3% on average, while Abbe numbers were about a quarter too high, and absorption near the edge was often only half the measured."}, "notes": ["The onsets rest on HSE06's gap, which is too narrow in such halides, and leave out excitons, which lower a real edge and so take back part of that error. In our tests on five, that gap lay from 1.5 eV under the measured edge of absorption to 0.3 above it.", "The remaining notes are on the crystal's structure and ground state.", "The gap of a halide in r²SCAN+rVV10 is typically 25 to 35% too narrow, by our tests."], "caution": "Some of these results are doubtful; see the notes after them.", "structure": {"cell": {"a": 8.082, "b": 8.694, "c": 14.379, "beta": 124.02}, "sites": [["Cs", "4e", 0.2776, 0.0765, 0.7505], ["Ba", "2a", 0, 0, 0], ["Sr", "2d", 0.5, 0, 0.5], ["Br", "4e", 0.1628, 0.0228, 0.2568], ["Br", "4e", 0.2404, 0.6882, 0.0471], ["Br", "4e", 0.3685, 0.2016, 0.0488]], "relaxed_in": "r²SCAN+rVV10", "starting_structure": "a calculated one from the Alexandria database"}, "values": {"refractive_index_at_long_wavelengths": 1.69, "electronic_permittivity": 2.84, "refractive_index_at_589_nm": 1.71, "birefringence_at_long_wavelengths": 0.007, "birefringence_at_589_nm": 0.008, "abbe_number": 36, "onset_of_direct_absorption_at_1_per_μm_eV": 5.91, "onset_above_band_gap_eV": 0.05, "onset_of_direct_absorption_at_10_per_μm_eV": 6.52, "direct_absorption_at_589_nm_per_μm": 0, "efficiency_of_an_ideal_solar_cell_0.5_μm_thick_by_direct_absorption_percent": 0.0}, "ground_state": {"method": "r²SCAN+rVV10", "program": "dft", "energy_above_hull_meV_per_atom": 45, "magnetic_order": "none"}, "notes_on_the_results": {"notes": ["Every transition is moved up by 0.61 eV, which makes the least direct gap 5.87 eV, as in HSE06. That is also its band gap.", "The transition across r²SCAN+rVV10's least direct gap, at Γ, is allowed: its Kane energy 2|p|²/m is 2.75 eV, as a mean over polarisations. That is summed over the 2 transitions within about 0.03 eV of the lowest. Another strong transition lies only 0.04 eV higher, and isn't counted.", "The polarisations' onsets lie close together: their spread, from where one reaches 1 per μm to where all do, is 0.04 eV.", "Up to 13 eV, the mean ε₂, smoothed by 0.1 eV, has peaks of 3.7 at 7.0 eV, 4.9 at 7.7 eV and 3.2 at 9.6 eV.", "Spin–orbit coupling, which is left out, narrows the least direct gap by 0.17 eV, and may move the onsets by as much."]}, "run_times": {"this_property": ["HSE06 single point with band energies (20 atoms, 8 k-points, bands at 6 k-points): 31 s on 32 vCPUs (Intel Xeon).", "r²SCAN+rVV10 single point with independent-particle optics (20 atoms, 24 k-points, 12-point k-mesh for the optics, 238 bands, k·p interpolation between the k-points): 77 s on 16 vCPUs (Intel Xeon).", "r²SCAN+rVV10 single point with independent-particle optics (20 atoms, 24 k-points, 1 k-point for the optics, 92 empty bands): 29 s on 16 vCPUs (Intel Xeon).", "Together these used 45 vCPU-minutes."]}}